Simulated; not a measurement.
{"formula": "Ag5Al2F12", "space_group": "C2/m", "property": "effective masses", "method": {"name": "r²SCAN without spin–orbit coupling or phonons, as the bare bands' conductivity masses, averaged over each edge's carriers at 300 K", "program": "The DFT code and BoltzTraP2 26.3.1", "known_error": "We have no test on magnets or on bands as narrow as its electrons' and holes', whose masses depend strongly on the functional, and whose real carriers often hop as small polarons."}, "notes": ["A carrier's mass is the harmonic mean over directions.", "The distance to the next band is the least at one k-point, among the states within 0.1 eV of the edge.", "The masses are averaged over magnetic domains.", "The moments are held in their order, which a real crystal may have lost at 300 K. Another order, even of nearly the same energy, can halve or double a heavy mass.", "Values are capped at 50 mₑ. A heavier mass is only rough, and the interpolation's noise can make it far too light.", "The remaining notes are on the crystal's structure and ground state.", "r²SCAN can choose the wrong magnetic order, or give one to a crystal that really has none."], "caution": "Some of these results are doubtful; see the notes after them.", "values": {"electron_mass_mₑ": 9.2, "electron_masses_by_direction_mₑ": {"along a": 4.8, "along b": 9.4, "normal to the ab plane": "over 50"}, "electron_density_of_states_mass_mₑ": 8.6, "effective_density_of_conduction_states_at_300_K_per_cm3": 6.4e+20, "distance_to_the_next_conduction_band_of_its_spin_eV": 1.32, "hole_mass_mₑ": 16, "hole_masses_by_direction_mₑ": {"along a": 8.0, "along b": 16, "normal to the ab plane": "over 50"}, "hole_density_of_states_mass_mₑ": 9.5, "effective_density_of_valence_states_at_300_K_per_cm3": 7.4e+20, "distance_to_the_next_valence_band_of_its_spin_eV": 0.17}, "structure": {"cell": {"a": 12.881, "b": 5.748, "c": 7.482, "beta": 108.1}, "sites": [["Ag", "2a", 0, 0, 0], ["Ag", "4i", 0.2907, 0, 0.1135], ["Ag", "4i", 0.2994, 0, 0.6808], ["Al", "4h", 0, 0.2493, 0.5], ["F", "4i", 0.0054, 0, 0.66], ["F", "4i", 0.495, 0, 0.3368], ["F", "8j", 0.132, 0.2405, 0.0616], ["F", "8j", 0.1426, 0.2568, 0.5642]], "relaxed_in": "r²SCAN", "starting_structure": "a calculated one from the Alexandria database"}, "ground_state": {"method": "r²SCAN", "program": "dft", "energy_above_hull_meV_per_atom": 66, "magnetic_order": "antiferromagnetic"}, "notes_on_the_results": {"notes": ["Electrons: 4.75 mₑ along a, 9.36 along b and 110 normal to the ab plane, with a harmonic mean of 9.19. Their density-of-states mass, with all bands and valleys, is 8.63 mₑ. At the edge's own wavevector, the next band of its spin lies 2.11 eV higher. Among the states within 0.1 eV of the edge, that vertical distance falls to about 1.32 eV.", "Holes: 7.99 mₑ along a, 16.5 along b and 160 normal to the ab plane, with a harmonic mean of 15.6. Their density-of-states mass, with all bands and valleys, is 9.52 mₑ. At the edge's own wavevector, the next band of its spin lies 0.27 eV lower. Among the states within 0.1 eV of the edge, that vertical distance falls to about 0.17 eV.", "The gap of these bands, 0.66 eV, is well under HSE06's, 2.02, so their edges may be other states than the real ones, or have other shapes.", "The magnetic cell is twice as large as the crystal's primitive cell. That folds the bands, so the next band can be the same one, brought from another wavevector.", "The remaining notes are on the crystal's structure and ground state.", "Without a U, the gap in r²SCAN of a compound with moments on an open d shell can be several times too narrow."]}, "run_times": {"this_property": ["r²SCAN single point with band energies, 7 runs (38 atoms, 90 k-points, spin-polarised): from 74 s (bands at 58 k-points) to 3.5 min (bands at 147 k-points) on 16 vCPUs (AMD EPYC), summing to 15 min.", "BoltzTraP2, band interpolation and Boltzmann transport (38 atoms, 16 bands, 311 irreducible k-points): 6 s on 4 vCPUs (AMD EPYC).", "Together these used 3.9 vCPU-hours."]}}